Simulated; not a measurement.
{"material": "amorphous Hf₄₄Ba₂₇Si₂₀Al₉ oxide", "family": "optical oxide films and glasses", "design": {"base": "Hf", "second": "Al", "second_percent": 9, "third": "Ba", "third_percent": 27, "fourth": "Si", "fourth_percent": 20}, "nominal_atomic_percent": {"Al": 3.35, "Ba": 10.06, "Hf": 16.39, "O": 62.76, "Si": 7.45}, "method": "One cell of this glass, which learned potentials quenched from the melt and DFT then relaxed. One cell's values scatter about the glass's. Springs kept the hot anions from pairing. So fast a quench leaves more disorder than a real glass has, and the composition may really crystallise or unmix. VASP then calculated the cells in r²SCAN+rVV10 at one k-point, without spin. A learned potential proposes how the ions follow a strain or a field, and directions in which it slides are pinned. That can leave one cell's modulus a fifth too high. The moduli are Voigt's averages, an upper bound. Neighbours are counted within 1.32 times the cation's usual distance to its three nearest anions, and their means are over the cations. The mean bond length averages each kind of bond's median. The formation energy is from the elements' crystals and molecules, with no correction. The electrons' responses are plain r²SCAN's. The spectrum is of independent electrons on a finer mesh, with the empty bands raised by HSE06's shift. Tauc's line is fitted where α is 30,000 to 200,000 per cm, and no gap is given where it ends well below the cells' lowest transitions. The index is at 633 nm, from ε∞ in a finite field, with that spectrum's dispersion.", "check_against_measurements": {"summary": "Against measurements on dense films and bulk glasses of oxides and oxynitrides, this method's mean error, and its root-mean-square error in a change, were: density 1% low and 5% (45 cases); Young's modulus 18% low and 21% (29 cases); index 1% high and 3% (34 cases); dielectric constant κ 3% low and 37% (76 cases); Tauc gap 13% low and 23% (31 cases, and 1 with no value). Over amorphous materials of all sorts, they were 1% high and 2% for 50 bond lengths, and 1% high and 13% for 53 coordination numbers. No formation energy or thermal conductivity was compared.", "properties": {"density": {"bar": "met", "least_change_taken_as_resolved": "12%"}, "Young's modulus": {"bar": "missed, with an error in a change of 21% (23% among films), against a bar of 11% and 64% for predicting no change", "least_change_taken_as_resolved": "26%"}, "refractive index": {"bar": "missed, with an error in a change of 4.1% among films, against a bar of 3.5% and 19% for predicting no change", "least_change_taken_as_resolved": "7%"}, "dielectric constant κ": {"bar": "missed, with an error in a change of 37% (45% among films), against a bar of 15% and 90% for predicting no change", "least_change_taken_as_resolved": "57%"}, "Tauc gap": {"bar": "missed, with an error in a change of 23%, against a bar of 9% and 39% for predicting no change", "least_change_taken_as_resolved": "26%"}, "mean bond length": {"bar": "missed, with an error in a change of 2.7% among films, against a bar of 2% and 22% for predicting no change", "least_change_taken_as_resolved": "4%"}, "mean coordination number": {"bar": "missed, with an error in a change of 13% (15% among films), against a bar of 10% and 69% for predicting no change", "least_change_taken_as_resolved": "17%"}}}, "atoms_in_the_cell": {"Al": 4, "Ba": 10, "Hf": 16, "O": 62, "Si": 7}, "density_g_per_cm3": 5.974, "youngs_modulus_gpa": 71.794, "mean_coordination": 5.595, "mean_bond_length_angstrom": 2.231, "formation_energy_ev_per_atom": -3.446, "static_dielectric_constant": 10.908, "refractive_index": 1.794, "tauc_gap_ev": 5.863, "bulk_modulus_gpa": 61.577, "shear_modulus_gpa": 27.493, "electronic_dielectric_constant": 3.146, "hse06_gap_between_levels_at_gamma_ev": 5.325, "failures": [], "structure_from_the_learned_potential": {"cubic_cell_side_angstrom": 11.563, "positions_angstrom": {"Al": [[5.361, 10.699, 4.967], [4.466, 3.611, 1.607], [11.088, 7.106, 0.423], [9.845, 2.727, 8.17]], "Ba": [[2.318, 1.96, 3.743], [11.036, 10.226, 1.807], [8.802, 9.981, 9.135], [5.909, 10.309, 1.527], [3.002, 6.985, 0.615], [0.539, 10.232, 5.942], [3.245, 6.7, 7.066], [0.163, 6.573, 3.978], [5.746, 7.016, 3.979], [8.712, 2.205, 0.48]], "Hf": [[6.399, 5.535, 0.78], [0.745, 9.197, 9.967], [8.644, 4.373, 3.535], [8.377, 8.135, 0.577], [9.774, 1.296, 3.879], [2.099, 2.916, 11.149], [5.649, 1.14, 10.076], [8.891, 6.819, 6.293], [6.35, 7.317, 9.421], [8.392, 9.625, 5.064], [7.229, 3.929, 7.828], [6.012, 2.657, 4.333], [2.678, 0.277, 8.924], [7.079, 0.72, 6.949], [9.366, 6.062, 9.614], [4.694, 4.382, 9.754]], "O": [[9.963, 8.45, 5.522], [10.177, 1.504, 9.388], [7.05, 0.367, 8.854], [4.989, 2.395, 2.73], [8.089, 5.035, 6.553], [3.008, 10.165, 7.555], [8.408, 10.871, 6.587], [8.487, 9.955, 1.085], [9.239, 6.052, 4.414], [3.666, 1.795, 10.188], [6.187, 2.962, 9.398], [4.746, 5.322, 2.021], [4.658, 11.031, 9.231], [0.683, 0.076, 8.221], [4.066, 3.027, 5.246], [6.731, 4.48, 4.266], [5.059, 6.259, 10.677], [5.922, 2.633, 6.773], [3.866, 8.697, 2.35], [0.237, 3.324, 0.223], [0.772, 8.332, 0.175], [5.0, 8.449, 8.352], [10.31, 4.264, 2.224], [9.931, 3.274, 4.777], [11.182, 8.998, 8.163], [10.437, 5.46, 11.308], [5.973, 5.44, 8.447], [3.794, 10.627, 4.201], [7.979, 2.226, 3.507], [10.509, 6.416, 7.864], [3.513, 1.424, 7.368], [6.484, 0.83, 0.168], [5.336, 3.768, 0.074], [6.578, 9.793, 4.063], [7.705, 6.148, 10.789], [3.862, 4.013, 7.827], [3.521, 8.035, 4.884], [9.65, 10.877, 4.073], [10.029, 7.645, 1.703], [7.737, 4.445, 1.666], [1.28, 7.365, 9.027], [8.144, 7.252, 8.421], [9.963, 7.829, 10.609], [6.162, 0.716, 5.041], [11.554, 1.44, 5.049], [8.422, 2.21, 7.231], [0.666, 5.871, 1.317], [6.827, 7.346, 1.604], [2.286, 10.284, 10.197], [10.451, 1.188, 2.128], [11.018, 10.811, 10.432], [7.0, 8.752, 10.611], [0.924, 7.4, 6.388], [1.188, 1.303, 10.255], [2.776, 4.568, 10.383], [2.811, 3.066, 1.393], [8.992, 4.072, 9.036], [5.542, 10.529, 6.755], [1.498, 9.335, 3.596], [0.977, 3.955, 4.936], [11.164, 3.125, 7.152], [7.394, 7.957, 5.812]], "Si": [[11.218, 4.617, 0.963], [4.205, 2.78, 6.846], [3.114, 9.137, 3.733], [11.38, 3.052, 5.55], [4.564, 9.974, 7.955], [11.472, 0.567, 9.573], [0.184, 7.493, 7.797]]}}, "structure_relaxed_by_dft": {"cubic_cell_side_angstrom": 11.538, "positions_angstrom": {"Al": [[5.342, 10.668, 4.947], [4.461, 3.591, 1.59], [11.071, 7.09, 0.425], [9.82, 2.718, 8.159]], "Ba": [[2.309, 1.948, 3.724], [11.011, 10.208, 1.805], [8.773, 9.968, 9.121], [5.886, 10.267, 1.515], [2.999, 6.957, 0.617], [0.542, 10.203, 5.92], [3.244, 6.67, 7.051], [0.159, 6.571, 3.959], [5.737, 6.989, 3.984], [8.677, 2.224, 0.504]], "Hf": [[6.382, 5.531, 0.78], [0.752, 9.179, 9.948], [8.624, 4.369, 3.555], [8.366, 8.11, 0.585], [9.773, 1.295, 3.888], [2.086, 2.92, 11.114], [5.635, 1.139, 10.053], [8.877, 6.819, 6.293], [6.332, 7.296, 9.392], [8.376, 9.601, 5.041], [7.217, 3.915, 7.796], [6.002, 2.639, 4.302], [2.658, 0.295, 8.898], [7.057, 0.713, 6.923], [9.35, 6.048, 9.595], [4.679, 4.377, 9.724]], "O": [[9.95, 8.433, 5.508], [10.127, 1.487, 9.375], [7.024, 0.355, 8.83], [4.994, 2.364, 2.691], [8.084, 5.027, 6.526], [2.974, 10.135, 7.54], [8.394, 10.846, 6.566], [8.476, 9.936, 1.089], [9.205, 6.065, 4.398], [3.65, 1.806, 10.162], [6.167, 2.956, 9.359], [4.724, 5.3, 2.015], [4.633, 11.015, 9.204], [0.66, 0.06, 8.199], [4.057, 3.027, 5.209], [6.702, 4.471, 4.263], [5.048, 6.253, 10.657], [5.909, 2.626, 6.741], [3.863, 8.663, 2.343], [0.226, 3.307, 0.223], [0.774, 8.32, 0.183], [4.98, 8.43, 8.336], [10.281, 4.266, 2.236], [9.918, 3.277, 4.795], [11.152, 8.97, 8.151], [10.411, 5.448, 11.287], [5.961, 5.434, 8.416], [3.775, 10.613, 4.172], [7.974, 2.222, 3.518], [10.494, 6.389, 7.852], [3.499, 1.414, 7.332], [6.474, 0.823, 0.171], [5.342, 3.755, 0.064], [6.561, 9.76, 4.047], [7.685, 6.131, 10.765], [3.854, 4.005, 7.796], [3.528, 8.036, 4.888], [9.638, 10.852, 4.054], [10.01, 7.622, 1.709], [7.719, 4.448, 1.677], [1.289, 7.343, 9.016], [8.134, 7.245, 8.401], [9.945, 7.813, 10.594], [6.149, 0.705, 5.019], [0.003, 1.436, 5.051], [8.407, 2.197, 7.213], [0.671, 5.852, 1.315], [6.806, 7.336, 1.612], [2.283, 10.289, 10.198], [10.457, 1.211, 2.136], [10.994, 10.78, 10.426], [6.983, 8.729, 10.591], [0.933, 7.384, 6.373], [1.176, 1.321, 10.203], [2.766, 4.58, 10.365], [2.808, 3.043, 1.379], [8.97, 4.066, 9.014], [5.515, 10.506, 6.734], [1.488, 9.292, 3.575], [0.991, 3.951, 4.93], [11.164, 3.11, 7.166], [7.374, 7.956, 5.826]], "Si": [[11.19, 4.601, 0.969], [4.194, 2.773, 6.81], [3.107, 9.116, 3.72], [11.372, 3.049, 5.56], [4.535, 9.952, 7.935], [11.431, 0.56, 9.553], [0.193, 7.471, 7.784]]}}, "run_times": ["melt and quench on the learned potential PET-MAD-S 1.6, 5 runs (97 to 100 atoms): 4,236 to 5,547 s each on 4 vCPUs (AMD EPYC, Intel Xeon).", "r²SCAN+rVV10 relaxation in VASP, 6 runs (97 to 100 atoms): 329 to 748 s each on 16 vCPUs (AMD EPYC, Intel Xeon).", "r²SCAN response to a field in VASP, 4 runs (99 to 100 atoms): 935 to 3,220 s each on 16 vCPUs (AMD EPYC, Intel Xeon).", "r²SCAN+rVV10 force constants in VASP, 4 runs (99 to 100 atoms): 502 to 773 s each on 16 vCPUs (AMD EPYC, Intel Xeon).", "r²SCAN+rVV10 elastic constants in VASP, 4 runs (97 to 99 atoms): 847 to 1,792 s each on 16 vCPUs (AMD EPYC).", "HSE06 levels in VASP, 4 runs (99 to 100 atoms): 249 to 337 s each on 16 vCPUs (AMD EPYC).", "r²SCAN optical spectrum in VASP, 4 runs (99 to 100 atoms): 552 to 1,020 s each on 16 vCPUs (AMD EPYC, Intel Xeon).", "r²SCAN+rVV10 elastic constants in VASP, with no result, 2 runs: 1,011 to 1,060 s each on 16 vCPUs (AMD EPYC).", "melt and quench on the learned potential PET-MAD-S 1.6 (with VASP's single points, to correct its pressure) (99 atoms): 5,863 s on 4 vCPUs (AMD EPYC)."]}